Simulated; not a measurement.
{"formula": "Zn2(O2)F4", "space_group": "C2/m", "property": "refractive index and optical absorption", "method": {"name": "r²SCAN+rVV10 by independent particles, moved to HSE06's gap, without excitons, local fields, phonons or spin–orbit coupling", "program": "dft", "known_error": "We have no test on magnets, and in our tests on 54 other crystals with direct gaps over 1.2 eV, it missed the refractive index measured below the gap by 3% on average."}, "notes": ["In a magnet one shift for all transitions is crude, and those within an ion's own shell, which colour many such crystals, are missing. Its magnetic order, with its orbitals, has less symmetry than the given structure, and so adds to any difference between polarisations. Domains, or warmth, would average that part out. Local fields would lower the index and the absorption most for light polarised perpendicular to its layers. In our tests on four layered semiconductors, that index less the one within the layers was 0.2 to 0.6 too high, so a large birefringence may be half the real one, and a small one many times too small or of the wrong sign.", "The onsets share the error of HSE06's gap. We have no test on such magnets, and in our tests on 44 magnetic insulators of 3d metals HSE06 missed the measured gap by 0.7 eV on average.", "The remaining notes are on the crystal's structure and ground state.", "Where the moments lie on non-metals, the gap in r²SCAN+rVV10 can be far narrower than a hybrid functional's.", "r²SCAN+rVV10 can choose the wrong magnetic order, or give one to a crystal that really has none."], "caution": "Some of these results are doubtful; see the notes after them.", "values": {"refractive_index_at_long_wavelengths": 1.48, "electronic_permittivity": 2.18, "refractive_index_at_589_nm": 1.49, "refractive_index_at_589_nm_by_polarisation": {"at 39° from a": 1.45, "at 32° from b": 1.47, "at 15° from c": 1.53}, "birefringence_at_long_wavelengths": 0.07, "birefringence_at_589_nm": 0.072, "abbe_number": 66, "onset_of_direct_absorption_at_1_per_μm_eV": 4.86, "onset_above_band_gap_eV": 0.15, "onset_of_direct_absorption_at_10_per_μm_eV": 5.15, "direct_absorption_at_589_nm_per_μm": 0, "efficiency_of_an_ideal_solar_cell_0.5_μm_thick_by_direct_absorption_percent": 0.0}, "structure": {"cell": {"a": 5.416, "b": 3.12, "c": 12.095, "beta": 99.32}, "sites": [["Zn", "4i", 0.1059, 0, 0.3313], ["O", "4i", 0.0048, 0, 0.9509], ["F", "4i", 0.1986, 0, 0.5891], ["F", "4i", 0.41, 0, 0.2509]], "relaxed_in": "r²SCAN+rVV10", "starting_structure": "a calculated one from the Alexandria database"}, "ground_state": {"method": "r²SCAN+rVV10", "program": "dft", "energy_above_hull_meV_per_atom": 71, "magnetic_order": "antiferromagnetic"}, "notes_on_the_results": {"notes": ["Every transition is moved up by 1.89 eV, which makes the least direct gap 4.86 eV, as in HSE06. The band gap in HSE06 is 4.71 eV, and without phonons nothing is absorbed between the two.", "The transition across r²SCAN+rVV10's least direct gap is weak: its Kane energy 2|p|²/m is 0.09 eV, as a mean over polarisations. No transition at that point up to 3.0 eV higher has a mean Kane energy of 1 eV.", "Some polarisation reaches 1 per μm at 4.86 eV, but from 5.56 to 6.65 eV none does, and only at 6.86 eV do they all. The first polarisation lies at 31° from b and the last at 17° from b, 48° apart. In between, the strongest absorption falls back to 0.16 per μm, at 5.62 eV.", "Up to 12 eV, the mean ε₂, smoothed by 0.1 eV, has peaks of 0.57 at 5.2 eV and 4.3 at 9.6 eV.", "A weaker band lies below the main absorption, and the onset at 1 per μm may be either's.", "The remaining notes are on the crystal's structure and ground state.", "In its magnetic order, a distortion strains the crystal by up to 0.2% and shifts atoms by up to 0.08 Å, which is averaged out in the structure that is given."]}, "run_times": {"this_property": ["HSE06 single point with band energies (16 atoms, 40 k-points, bands at 9 k-points, spin-polarised): 18 s on 16 vCPUs (AMD EPYC).", "r²SCAN+rVV10 single point with independent-particle optics (16 atoms, 216 k-points, 110 bands, k·p interpolation between the k-points, spin-polarised): 69 s on 16 vCPUs (Intel Xeon).", "r²SCAN+rVV10 single point with independent-particle optics (16 atoms, 216 k-points, 1 k-point for the optics, 25 empty bands, spin-polarised): 90 s on 16 vCPUs (Intel Xeon).", "Together these used 47 vCPU-minutes."]}}